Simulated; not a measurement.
{"formula": "CeRhSb", "space_group": "Pnma", "property": "a calculation that gave no result", "of": {"calculation": "magnetocrystalline anisotropy", "settings": {"functional": "r2SCAN", "self-consistent": false}}, "method": {"name": "magnetocrystalline anisotropy, for the crystal as relaxed in r²SCAN", "program": "dft"}, "notes": ["The remaining notes are on the crystal's structure and ground state.", "r²SCAN leaves the 4f electron of trivalent Ce at the Fermi level, which can make an insulator a metal. A partly filled 4f shell has several states in r²SCAN, and a calculation can end in one that is up to 0.1 eV per atom above the lowest.", "r²SCAN can give a metal moments that are too large, or that the real one lacks, and can choose the wrong order."], "caution": "The crystal's structure or ground state is in some doubt; see the notes after the results.", "structure": {"cell": {"a": 7.437, "b": 4.66, "c": 7.811}, "sites": [["Ce", "4c", 0.0155, 0.25, 0.1998], ["Rh", "4c", 0.2967, 0.25, 0.92], ["Sb", "4c", 0.1854, 0.25, 0.5906]], "relaxed_in": "r²SCAN", "starting_structure": "a measured one from the Crystallography Open Database"}, "ground_state": {"method": "r²SCAN", "program": "dft", "energy_above_hull_meV_per_atom": 0, "magnetic_order": "antiferromagnetic"}, "notes_on_the_results": {"notes": ["The anisotropy is not settled, since the spins' response to spin–orbit coupling could not be solved.", "The remaining notes are on the crystal's structure and ground state.", "A further run with spin–orbit coupling ended with markedly other moments than the ground state's, which may or may not be the coupling's doing."]}, "run_times": {"this_calculation": ["r²SCAN single point with force-theorem magnetic anisotropy, stopped by an error (24 atoms, 90 k-points, spin-polarised): 5.6 min on 16 vCPUs (AMD EPYC)."]}}